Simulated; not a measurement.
{"formula": "As2SeS2", "space_group": "P2_1/c", "property": "point defect", "of": {"defect": "S on As's site", "site": ["As", "4e", 0.053, 0.1288, 0.2785]}, "method": {"name": "r²SCAN+rVV10 supercell at one k-point, searched from several starting structures in PBEsol, corrected for its size, and set against HSE06's band edges", "program": "VASP 6.6.1, with our DFT code for the band edges and the permittivity, and pydefect 0.10.1 for the correction", "known_error": "This sort of defect wasn't checked systematically, but donors' levels deeper than 0.1 eV were 0.4 eV from measured ones on average, and anion vacancies' 0.6 eV; formation energies were 0.5 eV off for Schottky and Frenkel pairs, nearly all in halides, and a like calculation of neutral oxygen vacancies was 0.8 eV off."}, "notes": ["Charges from +1 to −1 were calculated, in a supercell of 60 atoms whose images lie 9.5 Å apart. There, at one mean-value k-point, away from Γ, VASP relaxed twelve defect structures with PBEsol, and then, with r²SCAN+rVV10, the best at each charge that the defect held. A relaxation stops, often at its first step in the second functional, once it is predicted to gain under 4 meV more in the first or 8 meV in the second, and that gain is counted. One that runs out of steps may have up to 50 meV left. The size correction (after Kumagai and Oba) uses a static permittivity of 7.8 to 15.4 by axis. Of two sites it is on the one that is lowest at a charge of +1, by 0.46 eV in PBEsol. Its other charges were started only there, and on another site its levels may differ.", "Only the nearest neighbours are listed, so longer bonds may be left out.", "The remaining notes are on the crystal's structure and ground state.", "The gap in r²SCAN+rVV10 is typically 20 to 30% too narrow, by our tests."], "caution": "The crystal's structure or ground state is in some doubt; see the notes after the results.", "structure": {"cell": {"a": 4.483, "b": 9.458, "c": 11.921, "beta": 107.48}, "sites": [["As", "4e", 0.053, 0.1288, 0.2785], ["As", "4e", 0.2881, 0.673, 0.9833], ["Se", "4e", 0.1802, 0.0825, 0.6633], ["S", "4e", 0.0602, 0.7044, 0.5987], ["S", "4e", 0.3688, 0.6313, 0.3831]], "relaxed_in": "r²SCAN+rVV10", "starting_structure": "a calculated one from the Alexandria database"}, "values": {"host_band_gap_eV": 1.79, "stable_charges": [1, -1], "further_charges_may_be_stable": true, "transition_levels": [{"charges": "+1/-1", "above_valence_band_eV": 0.97, "below_conduction_band_eV": 0.82}], "formation_energy_with_fermi_level_at_valence_band_top_eV": {"+1": 0.1, "0": 1.11, "-1": 2.05}, "formation_energy_with_fermi_level_in_mid_gap_eV": 1.0, "growth_for_these_energies": {"favours_the_defect": "most", "chemical_potentials_from_elements_at_0_K_eV": {"S": -0.05, "As": -0.35}, "in_equilibrium_with": ["the phases into which the crystal would decompose, in its place", "elemental Se", "solid As₂S₃ from the Materials Project", "solid As₂Se₂S from our own calculations"]}, "opposite_growth": {"chemical_potentials_from_elements_at_0_K_eV": {"S": -0.21, "As": -0.12}, "in_equilibrium_with": ["the phases into which the crystal would decompose, in its place", "solid As₂S₃ from the Materials Project", "solid As₄S₄ from the Materials Project"], "adds_to_formation_energy_eV": 0.4}, "capture_of_a_carrier": {"charge_before": -1, "captures": "hole", "zero_phonon_line_eV": 0.94, "relaxation_energy_eV": 0.37, "mean_phonon_energy_meV": 15, "huang_rhys_factor": 24.7, "classical_barrier_to_nonradiative_capture_eV": 0.21, "emission_peak_if_radiative_eV": 0.56, "emission_width_at_300_K_eV": 0.33}}, "ground_state": {"method": "r²SCAN+rVV10", "program": "our DFT code", "energy_above_hull_meV_per_atom": 20, "magnetic_order": "none"}, "notes_on_the_results": {"notes": ["Aligned by the mean electrostatic potential, HSE06's valence-band top lies 0.31 eV below r²SCAN+rVV10's, and its conduction-band bottom 0.25 eV above r²SCAN+rVV10's, whose gap is 1.23 eV with the supercell's settings. Unless it is said below, a deep level stays put while those edges move, so its depth changes by that edge's shift.", "The level (+1/−1) takes more than one electron at once, but there the charge 0 lies 0.04 eV higher, so near that a negative U isn't shown.", "At a charge of +1, it has 2 S at 2.04 to 2.08 Å, where As had 2 S at 2.26 to 2.31 Å and 1 Se at 2.45 Å (of which 1 Se is now 2.88 Å away), and lies 0.3 Å off the site, and one Se atom has moved 0.7 Å away from the defect's site, and one S and one Se have formed a bond of 2.34 Å. At a charge of −1, it has 2 S at 2.03 Å, where As had 2 S at 2.26 to 2.31 Å and 1 Se at 2.45 Å (of which 1 Se is now 3.30 Å away), and lies 0.6 Å off the site.", "These energies put the crystal 12 meV per atom above its competing phases of other formulas, which is within the functional's error, so it is taken as level with them, which narrows the chemical potentials' range or fixes them.", "At a charge of −1 the defect can capture a hole from the valence-band top, which frees 0.94 eV. The atoms then move, by 5.9 amu^½ Å in mass-weighted distance, and give 0.37 eV to phonons, so the emission peaks at 0.56 eV. Of that relaxation, 0.04 eV is the correction for the cell's size, mostly for the ions' polarisation beyond it. The motion and its forces are only those within the cell. By the forces that set off that motion, the phonons' mean energy is 15 meV, and so the Huang–Rhys factor is 25. That makes the band 0.18 eV wide at half its height in the cold, and 0.33 eV at 300 K. The two states' parabolas cross 0.21 eV up, which is the classical barrier to capture without light. Any error in HSE06's gap passes into these energies. This capture is at the level (0/−1), 0.94 eV above the valence-band top and 0.86 eV below the conduction-band bottom. That isn't among the levels above, since the state at a charge of 0 misses being stable by 0.04 eV where it comes nearest. In that state, with one unpaired electron and 70% of the atoms' spin on one Se and one S, it has 2 S at 2.05 Å, where As had 2 S at 2.26 to 2.31 Å and 1 Se at 2.45 Å (of which 1 Se is now 2.93 Å away), and lies 0.3 Å off the site. Stiff modes rule the phonons' mean energy, so the Huang–Rhys factor is a lower bound. In our tests in GaN, this method's emission peaks were 0.15 to 0.9 eV too low.", "The remaining notes are on the crystal's structure and ground state.", "The crystal lies 20 meV per atom above another structure of this formula, one from our own calculations in space group P2_1/c too but with its atoms arranged differently."]}, "run_times": {"this_property": ["Our DFT code, r²SCAN single point, 2 runs (20 atoms): 12 s (20 k-points) and 32 s (84 k-points) on 4 vCPUs (Intel Xeon 6975P-C).", "Our DFT code, r²SCAN single point with band energies, 2 runs (20 atoms, 20 k-points): 24 s (bands at 19 k-points) and 32 s (bands at 63 k-points) on 4 vCPUs.", "Our DFT code, r²SCAN single point with band energies (20 atoms, 48 k-points, bands at 4 k-points): 7 s on 16 vCPUs (AMD EPYC).", "Our DFT code, HSE06 single point with band energies (20 atoms, 45 k-points, bands at 2 k-points): 4.6 min on 32 vCPUs (AMD EPYC).", "Our DFT code, r²SCAN DFPT Γ-point phonons, permittivity and Born charges with their ground state (20 atoms, 48 k-points, further k-points of its own for the field's response): 8 s on one H100 GPU.", "pydefect, finite-size charge corrections, 12 runs: 2 to 3 s each on 4 vCPUs, summing to 26 s.", "Its runs, timed or not, include those on the perfect crystal, and any on an element, but not those behind its hull of competing phases."]}}